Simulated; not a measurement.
{"formula": "Sb5O7I", "space_group": "P2_1/c", "property": "a calculation that gave no result", "of": "a U for most anions' p and metals' d shells, and the gap", "method": {"name": "ACBN0, starting from the crystal as relaxed in r²SCAN+rVV10", "program": "Octopus 16.4", "in_general": "ACBN0 gives most anions' p shells and most metals' filled or filling d shells a U, from their Hartree–Fock energy, self-consistently in PBEsol without spin–orbit coupling. Its orbitals aren't orthogonalised, which can change gaps by 1 eV. A magnet starts from its ground state's order, and its orbitals' states aren't searched. On 67 crystals, four magnetic, our tests missed measured gaps by 0.5 eV on average, and by up to 2.4. Our own scripts read the gaps from them."}, "notes": ["Its times may leave out other runs that it had begun."], "structure": {"cell": {"a": 6.77, "b": 12.652, "c": 13.475, "beta": 121.19}, "sites": [["Sb", "4e", 0.0424, 0.2363, 0.0963], ["Sb", "4e", 0.3268, 0.241, 0.4332], ["Sb", "4e", 0.3263, 0.5506, 0.0814], ["Sb", "4e", 0.3308, 0.548, 0.5721], ["Sb", "4e", 0.3441, 0.7438, 0.2581], ["O", "4e", 0.0189, 0.6116, 0.5025], ["O", "4e", 0.102, 0.6709, 0.0418], ["O", "4e", 0.3383, 0.2479, 0.5869], ["O", "4e", 0.3964, 0.6681, 0.4948], ["O", "4e", 0.4578, 0.633, 0.7147], ["O", "4e", 0.4754, 0.6164, 0.004], ["O", "4e", 0.4804, 0.1383, 0.2766], ["I", "4e", 0.0318, 0.0051, 0.7446]], "relaxed_in": "r²SCAN+rVV10", "starting_structure": "a measured one from the Crystallography Open Database"}, "notes_on_the_results": {"notes": ["The calculation was stopped at our limit on time or memory, which doesn't show that ACBN0 fails here."]}, "run_times": {"this_calculation": ["Octopus, PBEsol ACBN0 self-consistent DFT+U ground state, unfinished (52 atoms, 2×2×2 k-mesh, 40×68×76 real-space grid): 9.8 h on 60 vCPUs (Intel Xeon)."]}}